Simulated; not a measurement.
{"formula": "Mo2Rh5Pt2", "space_group": "C2/m", "property": "optical response and colour of a metal", "method": {"name": "r²SCAN", "program": "dft", "known_error": "In our tests on 21 metals, its reflectance near 633 nm missed the measured one by 4 percentage points in the median, but by 19 to 28 in copper, TiN and AuAl₂, and in an earlier test by 38 in VN."}, "notes": ["The spectrum is that of independent particles, without local fields or spin–orbit coupling. The free electrons' damping isn't calculated, but taken as 0.1 eV. The transitions between bands are smeared by 0.1 eV, and their lifetimes, which would smooth peaks and dips, are left out.", "A reflectance is a flat surface's at normal incidence, and the colour is that of its mirror reflection in daylight. They and ε are means over polarisations. The film is free-standing and has that mean ε, and the sunlight is AM1.5G. The sphere is far smaller than the wavelength, and a value for a range is a mean over photon energy.", "The lowest plasmon is taken as the first energy at which ε₁ rises through zero with an ε₂ under 2, or under 5 if that zero is sharp."], "structure": {"cell": {"a": 8.635, "b": 3.84, "c": 8.248, "beta": 107.92}, "sites": [["Mo", "4i", 0.3455, 0, 0.1237], ["Rh", "2a", 0, 0, 0], ["Rh", "4i", 0.0045, 0, 0.6729], ["Rh", "4i", 0.3314, 0, 0.796], ["Pt", "4i", 0.3285, 0, 0.4392]], "relaxed_in": "r²SCAN", "starting_structure": "a calculated one from the Alexandria database"}, "values": {"unscreened_plasma_energy_of_free_electrons_eV": 3.91, "least_unscreened_plasma_energy_over_polarisations_eV": 3.39, "polarisation_of_plasmon_and_onset": "in the direction in which the crystal conducts best", "lowest_plasmon_eV": null, "interband_onset_eV": null, "reflectance_percent": {"450 nm": 70, "550 nm": 72, "633 nm": 72, "650 nm": 72}, "permittivity_at_633_nm": {"ε1": -16, "ε2": 47}, "interband_ε2": {"0.5 eV": 180, "0.75 eV": 120, "1 eV": 96, "1.25 eV": 76, "1.5 eV": 60, "2 eV": 45, "3 eV": 24, "5 eV": 6.6}, "plasmonic_quality_−ε1/ε2_at_633_nm": 0.34, "colour_CIELAB": {"L*": 88, "a*": 0, "b*": 1, "C*": 1}, "sunlight_absorbed_by_an_opaque_piece_percent": 26, "daylight_through_a_10_nm_film_percent": 8, "width_of_hyperbolic_range_eV": 0.0, "absorption_of_a_small_sphere_in_water_um2_per_um3": {"400 to 700 nm": 7.1, "700 to 1350 nm": 2.1}, "mean_interband_ε2_from_800_to_2500_nm": 100}, "ground_state": {"method": "r²SCAN", "program": "dft", "energy_above_hull_meV_per_atom": 69, "magnetic_order": "none"}, "notes_on_the_results": {"notes": ["The free electrons' plasma energy is 3.91 eV (4.3 along b, 4.0 nearly perpendicular to the bc plane and 3.4 at 4° from c). The plasmon is given for light polarised in the direction in which the crystal conducts best. That polarisation's ε₁ first rises through zero at 9.77 eV, but with an ε₂ of 2.1 that is too damped to count as a plasmon. With such a loss a zero counts only if its width is under a fifth of its energy, and this one's width is 7.06 eV. That polarisation has no plasmon up to 24 eV.", "For light polarised in the direction in which the crystal conducts best, the ε₂ of the transitions between bands is already over 1 at 0.3 eV, the lowest energy that is looked at, so no onset is given.", "At 633 nm, depending on the polarisation, the reflectance runs from 70 to 73%, a contrast of 3 points.", "The absorption of a small sphere of it in water has no strong, clear peak between 0.5 and 5 eV, but rises to 53 μm² per μm³ by 5 eV. The sphere's plasmon needs ε₁ near −3.5 and a small ε₂.", "From 0.62 eV to 1.12 eV, ε₁ is negative for one polarisation and positive for another, and that is the widest of several such stretches. But to count as hyperbolic it has to be larger in size than ε₂ in both, and no such range is 0.05 eV wide. Within that stretch it comes nearest at 0.88 eV, where ε is −42 + 113i along b and 9.5 + 103i at 50° from c."]}, "run_times": {"this_property": ["r²SCAN single point with independent-particle optics (9 atoms, 576 k-points, 144-point k-mesh for the optics, 162 bands, k·p interpolation between the k-points): 59 s on 16 vCPUs (AMD EPYC)."]}}